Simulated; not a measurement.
{"formula": "VCo6Al5", "space_group": "Cmmm", "property": "magnetic moments under pressure", "method": {"name": "r²SCAN, from cells of slightly less and more volume with the shape and atoms relaxed, at 0 K", "program": "dft", "known_error": "In our tests of r²SCAN on three strongly magnetic metals, the net moment's fall with pressure was within 12% of the measured one in two of them, but three times too small in YFe₂, and in 29 crystals whose d ln m/d ln V was 1 or more, another meta-GGA found no magnetic order in half, and typically differed by a factor of two in the rest."}, "notes": ["The remaining notes are on the crystal's structure and ground state.", "r²SCAN puts the magnetic metals Cr, Fe and Co too low in energy beside many of their compounds, so one that has been made can seem unstable, most of all where that element is among its competing phases.", "r²SCAN can give a metal moments that are too large, or that the real one lacks, and can choose the wrong order."], "structure": {"cell": {"a": 4.061, "b": 12.197, "c": 5.583}, "sites": [["V", "2a", 0, 0, 0], ["Co", "4l", 0, 0.5, 0.2442], ["Co", "8n", 0, 0.1641, 0.248], ["Al", "2d", 0, 0, 0.5], ["Al", "4i", 0, 0.3317, 0], ["Al", "4j", 0, 0.3328, 0.5]], "relaxed_in": "r²SCAN", "starting_structure": "a calculated one from the Alexandria database"}, "values": {"log_moment_slope_with_log_volume": 2.4, "hydrostatic_bulk_modulus_GPa": 183}, "ground_state": {"method": "r²SCAN", "program": "dft", "energy_above_hull_meV_per_atom": 13, "magnetic_order": "antiferromagnetic"}, "notes_on_the_results": {"notes": ["With 2% less and more volume (steps of 0.02 in ln V), and the shape and atoms relaxed, in the same magnetic order, the pressure changes by +3.83 and −3.49 GPa, which is a bulk modulus of 183 GPa. Each 1% of volume changes a by 0.34%, b by 0.35% and c by 0.31%.", "The integral of the spin density's size, which is 0.49 μB per atom, changes by −4.71% when squeezed and by +4.87% when stretched, so d ln m/d ln V is 2.40."]}, "run_times": {"this_property": ["r²SCAN relaxation in a fixed cell, 6 runs (12 atoms, 576 k-points, spin-polarised): from 28 s (1 step) to 50 s (3 steps) on 16 vCPUs (AMD EPYC), summing to 3.9 min."]}}